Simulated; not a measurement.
{"series": "The resistivity of foreign atoms on the Al site of Al2Ca", "what_changes": "the foreign element", "about": "These values are gathered from the members' own records, and the series may have further members that aren't given here. A pair of members is compared in the methods that have both. The methods disagree on it if two put it in opposite orders, each by more than any stated margin, and it's otherwise too close to tell if one is within that margin. Signs are counted likewise. A percentage is null where the mean size is within the margin. Agreement between methods doesn't show that they're right.", "quantities": [{"quantity": "the added resistivity in the dilute limit, in µΩ·cm per at.%, as a mean over directions", "methods_and_checks": ["The cold residual resistivity of a lone relaxed defect, by plane-wave PAW DFT, with no spin–orbit coupling. This method passed its lab check on elemental metals. The main method differed from the measured residual resistivities of 67 solutes and vacancies, in 12 elemental metals, by 30% on average, where our limit for passing is 35%. The 6 vacancies were off by a factor of 1.6 on average (5 too high), and the 12 solutes in cobalt by a factor of 1.6 on average (11 too low). The worst was a magnetic solute, too low by a factor of 4.9 in r²SCAN, but within a quarter in three other functionals. The main method differed from 6 less certain values, among them Ru's only two, by a factor of 2.3 on average. We found no measurement for Rh, Ir or a compound."], "members": [{"member": "C off the middle of the Al site", "r²SCAN": 17.3, "PBEsol": 16.1, "RPBE": 16.0, "LAK": 18.0}, {"member": "N in a hole 3.3 Å from a vacancy on the Al site", "note": "Another form lies within 0.04 eV, and may be the real one.", "r²SCAN": 27.7, "PBEsol": 26.3, "RPBE": 25.7, "LAK": 28.3}, {"member": "O bound to a vacancy on the Al site", "r²SCAN": 25.6, "PBEsol": 24.4, "RPBE": 23.8, "LAK": 26.0}, {"member": "Cl bound to a vacancy on the Al site", "r²SCAN": 19.7, "PBEsol": 18.7, "RPBE": 18.4, "LAK": 19.9}], "agreement": {"margin": 0.1, "all methods": {"on_each_member's_sign": {"agree": 4, "disagree": 0}, "on_each_pair's_order": {"agree": 6, "disagree": 0}}, "PBEsol against r²SCAN": {"on_each_member's_sign": {"agree": 4, "disagree": 0}, "on_each_pair's_order": {"agree": 6, "disagree": 0}, "mean_difference": -1.2, "mean_absolute_difference_as_percent_of_the_mean_size": 5.3, "mean_absolute_difference_in_changes_between_members_as_percent_of_their_mean_size": 3.2}, "RPBE against r²SCAN": {"on_each_member's_sign": {"agree": 4, "disagree": 0}, "on_each_pair's_order": {"agree": 6, "disagree": 0}, "mean_difference": -1.6, "mean_absolute_difference_as_percent_of_the_mean_size": 7.1, "mean_absolute_difference_in_changes_between_members_as_percent_of_their_mean_size": 7.0}, "LAK against r²SCAN": {"on_each_member's_sign": {"agree": 4, "disagree": 0}, "on_each_pair's_order": {"agree": 6, "disagree": 0}, "mean_difference": 0.475, "mean_absolute_difference_as_percent_of_the_mean_size": 2.1, "mean_absolute_difference_in_changes_between_members_as_percent_of_their_mean_size": 4.6}}}]}